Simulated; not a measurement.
{"formula": "KAgTeI6", "space_group": "P312", "property": "Bader charges", "method": {"name": "r²SCAN+rVV10, with Bader's analysis of the density", "program": "our DFT code", "known_error": "In our tests on over 100 crystals, our DFT code's and VASP's mean charges of an element differed by 0.01 e in the median, and by about 0.3 e at most, in perchlorates, where our DFT code's match a calculation with all the electrons."}, "notes": ["A Bader charge is not an oxidation state: in a salt it's usually smaller, and in an alloy it also counts how the atoms share the space.", "Our own script averages the atoms' charges, and gives any maximum of the density on a bond between two like atoms of a non-metal or metalloid to those atoms.", "The values leave out spin–orbit coupling.", "The remaining notes are on the crystal's structure and ground state.", "r²SCAN+rVV10 puts Cu's and Ag's filled d levels too high, so such a compound's gap is typically 1 to 2 eV too narrow, and can close.", "With spin–orbit coupling a gap in r²SCAN+rVV10 is usually too narrow, so it needn't be nearer the real one than the gap without."], "structure": {"cell": {"a": 7.691, "c": 7.37}, "sites": [["K", "1a", 0, 0, 0], ["Ag", "1d", "1/3", "2/3", 0.5], ["Te", "1f", "2/3", "1/3", 0.5], ["I", "6l", 0.3697, 0.0049, 0.7333]], "relaxed_in": "r²SCAN+rVV10", "starting_structure": "a calculated one from the Alexandria database"}, "values": {"mean_charges_e": {"K": 0.83, "Ag": 0.41, "Te": 0.94, "I": -0.36}, "mean_basin_volumes_Å3": {"K": 22.7, "Ag": 20.7, "Te": 23.5, "I": 50.7}}, "ground_state": {"method": "r²SCAN+rVV10", "program": "our DFT code", "energy_above_hull_meV_per_atom": 58, "magnetic_order": "none"}, "run_times": {"this_property": ["Our DFT code, r²SCAN+rVV10 single point with Bader charges (9 atoms, 5×5×5 k-mesh): 47 s on 4 vCPUs (Intel Xeon)."]}}